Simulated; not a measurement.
{"formula": "CsCaDyBr6", "space_group": "P-31c", "property": "effective masses", "method": {"name": "r²SCAN+rVV10 without spin–orbit coupling or phonons, as the bare bands' conductivity masses, averaged over each edge's carriers at 300 K", "program": "Our DFT code and BoltzTraP2 26.3.1"}, "notes": ["A carrier's mass is the harmonic mean over directions.", "The distance to the next band is the least at one k-point, among the states within 0.1 eV of the edge.", "Real 4f levels, which are left out, can lie within the gap, and then take the place of a band edge.", "Coordinates of k are in the reciprocal axes of the conventional cell.", "The remaining notes are on the crystal's structure and ground state.", "Dy is calculated as trivalent, with its 4f electrons held in the core, so their moment and levels are left out. Its PAW file is pslibrary's, regenerated with an added f projector that was set by agreement with VASP.", "The gap in r²SCAN+rVV10 is usually too narrow, but the 4f levels that are left out, above all Pr's and Tb's, can really lie inside a wide gap, and make the real one narrower still."], "caution": "Some of these results are doubtful; see the notes after them.", "structure": {"cell": {"a": 7.398, "c": 15.271}, "sites": [["Cs", "2b", 0, 0, 0], ["Ca", "2c", "1/3", "2/3", 0.25], ["Dy", "2d", "2/3", "1/3", 0.25], ["Br", "12i", 0.009, 0.3851, 0.6423]], "relaxed_in": "r²SCAN+rVV10", "starting_structure": "a calculated one from the Alexandria database"}, "values": {"electron_mass_mₑ": 6.5, "electron_masses_by_direction_mₑ": {"in the ab plane": 5.4, "along c": 11}, "electron_density_of_states_mass_mₑ": 12, "effective_density_of_conduction_states_at_300_K_per_cm3": 1.1e+21, "conduction_bottom_at": "near k = (0.29, 0.29, 0.44)", "distance_to_the_next_conduction_band_eV": 0.0, "hole_mass_mₑ": 5.2, "hole_masses_by_direction_mₑ": {"in the ab plane": 4.2, "along c": 9.9}, "hole_density_of_states_mass_mₑ": 11, "effective_density_of_valence_states_at_300_K_per_cm3": 8.6e+20, "valence_top_at": "M", "distance_to_the_next_valence_band_eV": 0.0}, "ground_state": {"method": "r²SCAN+rVV10", "program": "our DFT code", "energy_above_hull_meV_per_atom": 31, "magnetic_order_without_4f_moments": "none"}, "notes_on_the_results": {"on_the_method": {"known_error": "We have no test on bands as narrow as its electrons' and holes', whose masses depend strongly on the functional, and whose real carriers often hop as small polarons."}}, "run_times": {"this_property": ["Our DFT code, r²SCAN+rVV10 single point with band energies, 5 runs (18 atoms, 18 k-points): from 10 s (bands at 12 k-points) to 70 s (bands at 320 k-points) on 16 vCPUs (Intel Xeon), summing to 3.4 min.", "Our DFT code, r²SCAN+rVV10 single point with band energies (18 atoms, 18 k-points, bands at 1 k-point): 21 s on 4 vCPUs (Intel Xeon).", "BoltzTraP2, band interpolation and Boltzmann transport (18 atoms, 22 bands, 322 irreducible k-points): 6 s on 4 vCPUs (Intel Xeon).", "Together these used 56 vCPU-minutes."]}}